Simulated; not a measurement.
{"formula": "BaV10S16", "space_group": "P-1", "property": "magnetic ground state among collinear orders", "method": {"name": "r²SCAN", "program": "dft", "known_error": "On metals of V to Ni other than oxides and halides in our tests, it told rightly whether a magnet has a net moment or is an antiferromagnet in 82 of 96, made strong magnets' net moments 14% too large on average, and gave moments to 13 of 22 that have no magnetic order. Its competing phases and elements may have used any of our builds. Put on one zero, their energies agreed within 0.13 meV per atom in nine of ten, but about one magnetic run in fifty ended in another state."}, "notes": ["The moments are spins alone, and a site's is that within a sphere whose radius is about 0.4 of its atom's shortest bond.", "A label such as V1 counts that element's sites, in the structure's order.", "The polarisation is averaged over about 0.1 eV.", "Moments that are too large can reverse the polarisation's sign, as they do in iron.", "In our tests r²SCAN made most magnetic metals' net moments too large, a few by over half. A weak moment can be several times too large, and even a large one may not be real.", "r²SCAN's large moments on V made several metals' volumes over 5% too large in our tests."], "caution": "Some of these results are doubtful; see the notes after them.", "structure": {"cell": {"a": 6.895, "b": 9.029, "c": 9.213, "alpha": 99.39, "beta": 112.05, "gamma": 100.11}, "sites": [["Ba", "1a", 0, 0, 0], ["V", "1b", 0, 0, 0.5], ["V", "1f", 0.5, 0, 0.5], ["V", "2i", 0.0331, 0.4269, 0.8503], ["V", "2i", 0.1769, 0.6928, 0.5186], ["V", "2i", 0.3253, 0.3028, 0.4818], ["V", "2i", 0.4686, 0.5797, 0.1493], ["S", "2i", 0.0505, 0.8336, 0.6839], ["S", "2i", 0.1277, 0.8479, 0.3337], ["S", "2i", 0.169, 0.6751, 0.01], ["S", "2i", 0.1988, 0.477, 0.6584], ["S", "2i", 0.2995, 0.5222, 0.3434], ["S", "2i", 0.3296, 0.3281, -0.0077], ["S", "2i", 0.3726, 0.1515, 0.6652], ["S", "2i", 0.4508, 0.1667, 0.3147]], "relaxed_in": "r²SCAN", "starting_structure": "a calculated one from the Materials Project"}, "values": {"magnetic_order": "ferrimagnetic", "kind_of_order_is_decided_in_this_method": false, "net_moment_μB_per_formula_unit": 7.86, "magnetisation_T": 0.18, "site_moments_μB": {"V1": 1.55, "V2": -1.58, "V3": 1.64, "V4": 1.58, "V5": -1.53, "V6": 1.65, "S1": -0.03, "S2": -0.03, "S3": -0.08, "S6": -0.08, "S7": 0.04, "S8": 0.05}, "spin_polarisation_at_fermi_level_percent": 1, "list_of_orders": [{"order": "spins opposed in none of the V3–V3 pairs at 3.09 Å, all of the V5–V6 pairs at 3.15 Å, all of the V3–V4 pairs at 3.16 Å, all of the V4–V5 pairs at 3.80 Å, all of the V2–V6 pairs at 4.53 Å, all of the V2–V3 pairs at 4.54 Å and all of the V3–V5 pairs at 4.68 Å", "energy_meV_per_magnetic_atom": -12.1}, {"order": "spins opposed in none of the V3–V3 pairs at 3.09 Å, all of the V5–V6 pairs at 3.15 Å, all of the V3–V4 pairs at 3.16 Å, none of the V4–V5 pairs at 3.80 Å, all of the V2–V6 pairs at 4.53 Å, all of the V2–V3 pairs at 4.54 Å and all of the V3–V5 pairs at 4.68 Å", "energy_meV_per_magnetic_atom": -7.8}, {"order": "spins opposed in none of the V3–V3 pairs at 3.09 Å, half of the V5–V6 pairs at 3.15 Å, half of the V3–V4 pairs at 3.16 Å, none of the V4–V5 pairs at 3.80 Å, half of the V2–V6 pairs at 4.53 Å, half of the V2–V3 pairs at 4.54 Å and half of the V3–V5 pairs at 4.68 Å", "energy_meV_per_magnetic_atom": -3.6}, {"order": "parallel spins", "energy_meV_per_magnetic_atom": 0}, {"order": "the ground state's order (spins opposed in none of the V3–V3 pairs at 3.09 Å, all of the V5–V6 pairs at 3.15 Å, none of the V3–V4 pairs at 3.16 Å, all of the V4–V5 pairs at 3.80 Å, all of the V2–V6 pairs at 4.53 Å, all of the V2–V3 pairs at 4.54 Å and all of the V3–V5 pairs at 4.68 Å)", "energy_meV_per_magnetic_atom": 10.3}, {"order": "spins opposed in all of the V3–V3 pairs at 3.09 Å, none of the V5–V6 pairs at 3.15 Å, none of the V3–V4 pairs at 3.16 Å, none of the V4–V5 pairs at 3.80 Å, none of the V2–V6 pairs at 4.53 Å, none of the V2–V3 pairs at 4.54 Å and none of the V3–V5 pairs at 4.68 Å", "energy_meV_per_magnetic_atom": 36}]}, "ground_state": {"method": "r²SCAN", "program": "dft", "energy_above_hull_meV_per_atom": 4}, "notes_on_the_results": {"notes": ["By their coarse meshes of k-points, the list's energies can be several meV off.", "The magnetic order is undecided, since the lowest states are too close to rank with confidence. One of them has opposed spins and no net moment, and the values are for another. Spins are opposed in all of the V5–V6 pairs at 3.06 Å and in none of the V3–V4 pairs at 3.06 Å.", "No state is clearly lower than this one, of those found from 50 collinear starts. The list's distances and energies, per V, are from rougher runs with fewer k-points, on the structure relaxed from parallel spins. With the two compared states relaxed and with the full k-points, this state lies 15.3 meV per V below parallel spins. The list leaves out further states, from −2.9 up.", "This order ends lower than in the list, after a relaxation that strains the crystal by up to 2.4% and shifts atoms by up to 0.12 Å.", "The majority spin has a gap of 0.06 eV, with the Fermi level within 0.05 eV of its lower edge.", "The ground state's bands, in r²SCAN, touch or overlap only slightly, and that functional can close a real gap."]}}